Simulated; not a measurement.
{"formula": "Hf2Ni3Rh3", "space_group": "Pmmm", "property": "magnetic moments under pressure", "method": {"name": "r²SCAN, from cells of slightly less and more volume with the shape and atoms relaxed, at 0 K", "program": "dft", "known_error": "In our tests of r²SCAN on three strongly magnetic metals, the net moment's fall with pressure was within 12% of the measured one in two of them, but three times too small in YFe₂, and in 29 crystals whose d ln m/d ln V was 1 or more, another meta-GGA found no magnetic order in half, and typically differed by a factor of two in the rest."}, "notes": ["The values leave out spin–orbit coupling.", "The remaining notes are on the crystal's structure and ground state.", "r²SCAN can give a metal moments that are too large, or that the real one lacks, and can choose the wrong order."], "structure": {"cell": {"a": 3.839, "b": 3.883, "c": 7.484}, "sites": [["Hf", "2q", 0, 0, 0.2489], ["Ni", "1e", 0, 0.5, 0], ["Ni", "2t", 0.5, 0.5, 0.2446], ["Rh", "1b", 0.5, 0, 0], ["Rh", "1d", 0.5, 0, 0.5], ["Rh", "1g", 0, 0.5, 0.5]], "relaxed_in": "r²SCAN", "starting_structure": "a calculated one, made by putting other elements into a structure from the Materials Project or the Crystallography Open Database and relaxing it with the learned potential PET-OMat"}, "values": {"log_moment_slope_with_log_volume": 1.45, "hydrostatic_bulk_modulus_GPa": 211}, "ground_state": {"method": "r²SCAN", "program": "dft", "energy_above_hull_meV_per_atom": 0, "magnetic_order": "ferromagnetic"}, "notes_on_the_results": {"notes": ["With 2% less and more volume (steps of 0.02 in ln V), and the shape and atoms relaxed, in the same magnetic order, the pressure changes by +4.42 and −4.03 GPa, which is a bulk modulus of 211 GPa. Each 1% of volume changes a by 0.33%, b by 0.38% and c by 0.28%.", "The integral of the spin density's size, which is 0.38 μB per atom, changes by −2.97% when squeezed and by +2.85% when stretched, so d ln m/d ln V is 1.45. The net moment changes by −0.028 and +0.025 μB per formula unit."]}, "run_times": {"this_property": ["r²SCAN relaxation in a fixed cell, 6 runs (8 atoms, 800 k-points, spin-polarised): from 29 s (3 steps) to 67 s (4 steps) on 16 vCPUs (Intel Xeon), summing to 4.6 min."]}}